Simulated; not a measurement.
{"formula": "Sb2TeSe2", "space_group": "R3m", "property": "Seebeck coefficient against doping and temperature", "of": {"carriers": "holes"}, "method": {"name": "Boltzmann equation at a constant relaxation time, on r²SCAN's bands with spin–orbit coupling and without rVV10", "program": "The DFT code and BoltzTraP2 26.3.1", "known_error": "In our tests on 18 doped crystals with gaps under 1 eV in r²SCAN, it missed 76 measured coefficients by 24 μV/K in the median, and nine in ten by under 100. Our checks add no k-points between the lines that a note describes, so a value can occasionally be off by several times what they show, above all where many bands cross near an edge, as in a supercell."}, "notes": ["Each mass is that of one parabolic band with as many holes and the same conductivity or Seebeck coefficient. Those are of the holes alone, and count the undoped crystal's own among them.", "The values without an axis are for grains of all orientations side by side.", "While one sign of carrier conducts, the coefficient depends on how the relaxation time changes with energy, and not on its length. The second set of values has scattering in proportion to the density of states, which in doped crystals missed measurements by more, nearly always falling short, and sometimes had the wrong sign.", "The highest power factor is sought among the dopings of 10¹⁷ to 10²¹ per cm³ that give the coefficient the carriers' own sign, and leave the Fermi level within 0.5 eV of the gap.", "Doping only moves the Fermi level in the static crystal's bands, which is crude at 10²¹ per cm³. Phonon drag and polarons are left out, and whether the crystal can be so doped or so heated isn't calculated.", "The remaining notes are on the crystal's structure and ground state.", "The ground state's two gaps alone don't show whether spin–orbit coupling has inverted the bands.", "Without spin–orbit coupling, a narrow gap in r²SCAN+rVV10 of a compound of Sb, Te, Hg or Tl can be too wide as well as too narrow.", "With spin–orbit coupling a gap in r²SCAN+rVV10 is usually too narrow, unless the bands are inverted, so it needn't be nearer the real one than the gap without."], "caution": "Some of these results are doubtful; see the notes after them.", "structure": {"cell": {"a": 4.116, "c": 29.681}, "sites": [["Sb", "3a", 0, 0, 0], ["Sb", "3a", 0, 0, 0.2097], ["Te", "3a", 0, 0, 0.3928], ["Se", "3a", 0, 0, 0.6041], ["Se", "3a", 0, 0, 0.8258]], "relaxed_in": "r²SCAN+rVV10", "starting_structure": "a calculated one from the Materials Project"}, "values": {"net_doping_per_cm3": [1e+18, 1e+19, 1e+20, 1e+21], "seebeck_coefficient_microvolt_per_K": {"300 K": [363, 217, 152, 41], "600 K": [129, 352, 230, 86], "900 K": [62, 173, 275, 125]}, "seebeck_coefficient_with_scattering_by_density_of_states_microvolt_per_K": {"300 K": [271, 86, 9, 6], "600 K": [-83, 134, 68, 22], "900 K": [-104, -67, 93, 40]}, "seebeck_coefficient_by_axis_microvolt_per_K": {"a": {"300 K": [360, 213, 150, 42], "600 K": [null, 342, 229, 87], "900 K": [22, 137, 273, 126]}, "c": {"300 K": [372, 229, 157, 39], "600 K": [290, 380, 232, 81], "900 K": [231, 301, 281, 120]}}, "conductivity_over_relaxation_time_1e18_per_ohm_m_s": {"300 K": [0.12, 1.1, 9.7, 70], "600 K": [0.43, 1.0, 8.6, 65], "900 K": [1.8, 2.0, 7.5, 58]}, "conductivity_over_relaxation_time_by_axis_1e18_per_ohm_m_s": {"a": {"300 K": [0.14, 1.3, 10, 76], "600 K": [0.51, 1.1, 9.3, 70], "900 K": [2.2, 2.3, 8.2, 64]}, "c": {"300 K": [0.092, 0.85, 8.0, 58], "600 K": [0.27, 0.8, 7.1, 53], "900 K": [1.0, 1.3, 6.2, 47]}}, "undoped_seebeck_coefficient_microvolt_per_K": {"300 K": -17, "600 K": null, "900 K": 48}, "undoped_seebeck_coefficient_with_scattering_by_density_of_states_microvolt_per_K": {"300 K": -66, "600 K": -123, "900 K": -107}, "undoped_seebeck_coefficient_by_axis_microvolt_per_K": {"a": {"300 K": null, "600 K": null, "900 K": 9}, "c": {"300 K": 140, "600 K": 224, "900 K": 220}}, "undoped_conductivity_over_relaxation_time_1e18_per_ohm_m_s": {"300 K": 0.016, "600 K": 0.43, "900 K": 1.8}, "undoped_conductivity_over_relaxation_time_by_axis_1e18_per_ohm_m_s": {"a": {"300 K": 0.019, "600 K": 0.52, "900 K": 2.2}, "c": {"300 K": 0.0092, "600 K": 0.24, "900 K": 1.0}}, "undoped_carriers_of_each_sign_per_cm3": {"300 K": 5.9e+16, "600 K": 2.1e+18, "900 K": 1.1e+19}, "fermi_level_below_the_valence_band_top_eV": {"300 K": [-0.04, 0.03, 0.13, 0.3], "600 K": [-0.12, -0.05, 0.08, 0.28], "900 K": [-0.16, -0.13, 0.02, 0.25]}, "conductivity_mass_in_electron_masses": {"300 K": [0.23, 0.25, 0.29, 0.4], "600 K": [0.3, 0.3, 0.33, 0.44], "900 K": [0.37, 0.37, 0.38, 0.48]}, "seebeck_mass_in_electron_masses": {"300 K": [0.37, 0.52, 1.3, 1.4], "600 K": [1.0, 1.1, 1.3, 1.5], "900 K": [1.4, 1.4, 1.4, 1.6]}, "highest_power_factor_over_relaxation_time_1e10_W_per_m_K2_s": {"300 K": 25, "600 K": 58, "900 K": 93}, "doping_at_that_power_factor_per_cm3": {"300 K": 2e+20, "600 K": 3e+20, "900 K": 6e+20}, "seebeck_coefficient_at_that_power_factor_microvolt_per_K": {"300 K": 119, "600 K": 147, "900 K": 153}, "gap_of_these_bands_eV": 0.23}, "ground_state": {"method": "r²SCAN+rVV10", "program": "dft", "energy_above_hull_meV_per_atom": 9, "magnetic_order": "none"}, "notes_on_the_results": {"notes": ["The undoped crystal's own electrons and holes change the coefficient by 10 μV/K or more up to 10¹⁹ per cm³ at 600 K and up to 10²⁰ at 900 K, and the second set's often at heavier doping and lower temperature too. Those values hang on the gap, and on giving electrons and holes the same relaxation time. r²SCAN usually makes a gap too narrow. HSE06 gives these bands a gap of 0.32 eV.", "The bands have a gap of 0.23 eV, against a gap of 0.56 eV without spin–orbit coupling.", "Within 0.3 eV of their top, the valence bands have maxima at a point near k = (0, 0.03, 0.03) (one valley, with one spin), at a point near k = (0.27, 0, 0.99) (6 valleys, with one spin, 0.09 eV lower) and at a point near k = (0.25, 0, 1.06) (6 valleys, with one spin, 0.13 eV lower). Here k is in the reciprocal axes of the conventional cell. Valleys with a barrier of under 15 meV between them count as one. Where the coupling parts the spins, a valley that is named for a point may lie beside it. Where two bands cross, the interpolation can make the crossing look like a valley.", "The sums count the calculated bands' states within 1.2 eV of the band edges, with BoltzTraP2's limit on the Fermi function's argument (fd._FD_XMAX) set to 60. For the second set, our script finds the mean squared velocity at each energy in bins of 0.005 meV, on up to eight randomly shifted k-meshes.", "BoltzTraP2 interpolated the bands from 1,841 k-points that symmetry leaves distinct, and misses further points near the edges by about 2 meV. The crystal's lattice planes lie up to 9.9 Å apart, so each k-point near a band edge was put on a line of 16 across the zone, at right angles to those planes. As a check, the sums were repeated with lines of half as many, and with a Fourier series that is smoother from one line to the next, and on a coarser mesh of the interpolated bands, each time with other random shifts. That changes the given tables of Seebeck coefficients and conductivities by 5% or less, with a coefficient's size taken as at least 86 μV/K and at most 500. Any that it changes by over 5%, or doesn't give, is null, as is an axis's coefficient wherever its conductivity is. So is any mass or power factor that rests on one, or itself changes by over 10%, or whose best doping isn't settled.", "The undoped values hang on the gap, and the coefficient above all on the assumption that electrons and holes have the same relaxation time. At 900 K the two sets disagree even in its sign, so the bands alone don't settle it. At 300 K they hold only for a perfect crystal, since a real one's defects can outnumber so few carriers.", "The remaining notes are on the crystal's structure and ground state.", "Learned potentials relaxed some other structures of this formula and put them higher, and DFT didn't calculate them, so one may still be lower."]}, "run_times": {"this_property": ["r²SCAN single point, 2 runs (5 atoms): 4 s (100 k-points) and 9 s (338 k-points) on 4 vCPUs (AMD EPYC).", "r²SCAN single point with band energies, 3 runs (5 atoms, 200 k-points): from 10 s (bands at 10 k-points) to 19 s (bands at 104 k-points) on 4 vCPUs, summing to 47 s.", "r²SCAN+SOC single point with band energies, 4 runs (5 atoms, 144 k-points): from 13 s (bands at 33 k-points) to 37 s (bands at 170 k-points) on 16 vCPUs (AMD EPYC), summing to 1.7 min.", "r²SCAN+SOC single point with band energies, 6 runs (5 atoms, 144 k-points): from 4.4 min to 11 min (both of those: bands at 246 k-points) on 4 vCPUs (Intel Xeon), summing to 45 min.", "BoltzTraP2, band interpolation and Boltzmann transport, 4 runs (5 atoms, 12 bands): from 70 s to 3.1 min (both of those: 1,841 irreducible k-points) on 4 vCPUs (AMD EPYC), summing to 8.3 min.", "BoltzTraP2, band interpolation and search for valleys (5 atoms, 12 bands, 370 irreducible k-points): 18 s on 4 vCPUs (AMD EPYC).", "Together these used 4.1 vCPU-hours."]}}